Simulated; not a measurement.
{"formula": "Cs2EuNb6Br18", "space_group": "R-3", "property": "refractive index and optical absorption", "method": {"name": "r²SCAN+rVV10 by independent particles, moved to HSE06's gap, without excitons, local fields, phonons or spin–orbit coupling", "program": "dft"}, "notes": ["Coordinates of k are in the reciprocal axes of the conventional cell.", "The remaining notes are on the crystal's structure and ground state.", "r²SCAN can make the volume of a compound of divalent Eu 5% too small.", "r²SCAN puts europium's filled 4f states too high, so the real gap may be much wider than r²SCAN's.", "r²SCAN+rVV10 can choose the wrong magnetic order, or give one to a crystal that really has none."], "caution": "Some of these results are doubtful; see the notes after them.", "values": {"refractive_index_at_589_nm": null, "onset_of_direct_absorption_at_1_per_μm_eV": null}, "structure": {"cell": {"a": 9.905, "c": 27.345}, "sites": [["Cs", "6c", 0, 0, 0.2771], ["Eu", "3a", 0, 0, 0], ["Nb", "18f", 0.0336, 0.1867, 0.5438], ["Br", "18f", 0.0323, 0.2608, 0.9375], ["Br", "18f", 0.0409, 0.2293, 0.3917], ["Br", "18f", 0.0608, 0.2507, 0.1658]], "relaxed_in": "r²SCAN+rVV10", "starting_structure": "a calculated one from the Open Quantum Materials Database"}, "ground_state": {"method": "r²SCAN+rVV10", "program": "dft", "energy_above_hull_meV_per_atom": 0, "magnetic_order": "ferromagnetic", "kind_of_order_is_decided_in_this_method": false}, "notes_on_the_results": {"notes": ["The unshifted direct gap is under 0.15 eV. The dipoles grow as one over that gap, and a shift doesn't shrink them, so the absorption near the edge can be far too high. So none of the figures in these notes is given as a value.", "Optical spectrum by independent particles, in the DFT code with r²SCAN+rVV10, without excitons, local fields, phonons or spin–orbit coupling. Every transition is moved up by 1.22 eV, which makes the least direct gap 1.28 eV, as in HSE06. That is also its band gap.", "The transition across r²SCAN+rVV10's least direct gap, at the zone-boundary point k = (0, 0, 1.5), is forbidden or nearly so: its Kane energy 2|p|²/m is under 0.01 eV. The first one at that point whose mean Kane energy is 1 eV or more lies 1.24 eV higher. But absorption is strong just above that gap, from transitions at other k-points, so this one doesn't describe the edge, which is given no Kane energy.", "Averaged over polarisations, absorption reaches 1 per μm (10⁴ cm⁻¹) at 1.28 eV, which is at the band gap of 1.28 eV, and 10 per μm at 1.28 eV. At 589 nm (2.10 eV) there is none.", "Up to 8 eV, the mean ε₂, smoothed by 0.1 eV, has 6 peaks, of which the lowest in energy and the most prominent are 9.9 at 2.6 eV, 6.2 at 3.9 eV, 14 at 5.4 eV and 6.6 at 6.3 eV.", "With the ions held, the mean permittivity is 6.57 in the static limit, for a long-wave index of 2.56 and a birefringence of 0.007. At 589 nm the mean refractive index is 2.62 (2.64 across c and 2.58 along c), with a birefringence of 0.058. That photon's energy lies above the direct gap, so the index there is the real part of a complex one, and can change fast with the wavelength. The mean index rises by 1.6565 from 656 to 486 nm, for an Abbe number of 1.0, which doesn't count, since the crystal absorbs at or near those wavelengths.", "Sunlight (AM1.5G) offers 36.2 mA/cm² above the band gap of 1.28 eV, of which a film 500 nm thick on a mirror, with no reflection at its front, absorbs 17.7. With only the radiative loss of a perfect absorber with that gap, the film's efficiency would be 15.8%.", "The shift exceeds the gap that it corrects, so the strength of the absorption near the edge is uncertain. In a magnet one shift for all transitions is crude, and those within an ion's own shell, which colour many such crystals, are missing. r²SCAN+rVV10 misplaces the f levels of Eu, so the transitions from or to them are unreliable.", "The remaining notes are on the crystal's structure and ground state.", "The magnetic order is undecided, since the lowest states are too close to rank with confidence. The spins lie 9.9 Å or more apart and hardly couple, so they would be paramagnetic at all but the lowest temperatures."], "on_the_method": {"known_error": "Our tests don't cover a spectrum that fails its checks."}}, "run_times": {"this_property": ["HSE06 single point with band energies (27 atoms, 16 k-points, bands at 3 k-points, spin-polarised): 62 s on 32 vCPUs (AMD EPYC).", "r²SCAN+rVV10 single point with independent-particle optics (27 atoms, 128 k-points, 179 empty bands, k·p interpolation between the k-points, spin-polarised): 40 min on 16 vCPUs (AMD EPYC).", "r²SCAN+rVV10 single point with independent-particle optics (27 atoms, 128 k-points, 1 k-point for the optics, 77 empty bands, spin-polarised): 10 min on 32 vCPUs (AMD EPYC).", "r²SCAN+rVV10 single point with independent-particle optics, with its SCF unconverged (27 atoms, 128 k-points, 1 k-point for the optics, 77 empty bands, spin-polarised): 7.4 min on 16 vCPUs (AMD EPYC).", "Together these used 18 vCPU-hours."]}}